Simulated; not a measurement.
{"formula": "Mg6ZnIn2", "space_group": "P4_2/mnm", "property": "plasma frequency and Fermi velocity", "method": {"name": "r²SCAN", "program": "The DFT code and BoltzTraP2 26.3.1", "known_error": "In our tests on 28 metals, its plasma frequencies missed the measured ones by 13% in the median and were mostly too high, most of all in the magnets Fe and FeSn, at 1.7 and 2.6 times the measured."}, "notes": ["BoltzTraP2 interpolated the bands from 6525 irreducible k-points. The sums over the Fermi surface are at 300 K, without spin–orbit coupling. The plasma frequency is Drude's, unscreened. All electrons are taken to have one mean free path λ, which isn't calculated. Correlations that make electrons heavier are left out."], "caution": "The crystal's structure or ground state is in some doubt; see the notes after the results.", "values": {"plasma_frequency_eV": 6.58, "rms_fermi_velocity_1e5_m_per_s": 9.48, "resistivity_times_mean_free_path_1e-16_ohm_m2": 11.5, "lowest_plasma_frequency_eV": 6.5, "highest_plasma_frequency_eV": 6.73, "resistivity_times_mean_free_path_along_best_axis_1e-16_ohm_m2": 11.3, "resistivity_times_mean_free_path_along_worst_axis_1e-16_ohm_m2": 11.7}, "structure": {"cell": {"a": 9.252, "c": 4.515}, "sites": [["Mg", "4f", 0.3612, 0.3612, 0], ["Mg", "8i", 0.0156, 0.3248, 0], ["Zn", "2a", 0, 0, 0], ["In", "4g", 0.3122, 0.6878, 0]], "relaxed_in": "r²SCAN", "starting_structure": "a calculated one from the Alexandria database"}, "ground_state": {"method": "r²SCAN", "program": "dft", "energy_above_hull_meV_per_atom": 48, "magnetic_order": "none"}, "notes_on_the_results": {"notes": ["The plasma frequency is 6.50 eV in the ab plane and 6.73 along c, with a root mean square of 6.58. On their own k-mesh, these sums have 0.40 states per eV and atom at the Fermi level.", "The resistivity times λ is 11.7 × 10⁻¹⁶ Ω m² in the ab plane and 11.3 along c, with a harmonic mean of 11.5.", "The remaining notes are on the crystal's structure and ground state.", "Another structure of this formula, one from Alexandria in space group P-62m, lies 39 meV per atom below the crystal."]}, "run_times": {"this_property": ["r²SCAN single point with band energies, 17 runs (18 atoms, 108 k-points): from 15 s (bands at 30 k-points) to 2.7 min (bands at 1,631 k-points) on 16 vCPUs (Intel Xeon), summing to 20 min.", "BoltzTraP2, band interpolation and Boltzmann transport, 6 runs (18 atoms): from 7 s (10 bands, 30 irreducible k-points) to 53 s (12 bands, 2,464 irreducible k-points) on 4 vCPUs (AMD EPYC), summing to 2.0 min.", "BoltzTraP2, band interpolation and Boltzmann transport (18 atoms, 12 bands, 6,525 irreducible k-points): 4.5 min on 32 vCPUs (AMD EPYC).", "Together these used 8.0 vCPU-hours."]}}